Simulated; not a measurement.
{"formula": "Ca2EuCu2O4Cl2", "space_group": "I4/mmm", "property": "plasma frequency and Fermi velocity", "method": {"name": "r²SCAN+U (U = 3 eV on Cu)", "program": "The DFT code and BoltzTraP2 26.3.1", "known_error": "In our tests on 28 metals, its plasma frequencies missed the measured ones by 13% in the median and were mostly too high, most of all in the magnets Fe and FeSn, at 1.7 and 2.6 times the measured."}, "notes": ["BoltzTraP2 interpolated the bands from 11102 irreducible k-points. The sums over the Fermi surface are at 300 K, without spin–orbit coupling, averaged over magnetic domains. The plasma frequency is Drude's, unscreened. All electrons are taken to have one mean free path λ, which isn't calculated. Correlations that make electrons heavier are left out.", "These figures depend on the U, and this method can leave a real Mott insulator metallic.", "These are the figures of the magnetic order that is given, and can change much with that order.", "The remaining notes are on the crystal's structure and ground state.", "r²SCAN puts Eu's filled 4f levels too high, which narrows the gap of a compound of divalent Eu or closes it, and its volume can be 5% too small. It also binds trivalent Eu too weakly, by about 0.6 eV for each Eu atom beyond its usual error, in our test against measurement.", "r²SCAN+U can choose the wrong magnetic order, or give one to a crystal that really has none."], "caution": "Some of these results are doubtful; see the notes after them.", "structure": {"cell": {"a": 3.92, "c": 21.22}, "sites": [["Ca", "4e", 0, 0, 0.1492], ["Eu", "2a", 0, 0, 0], ["Cu", "4e", 0, 0, 0.4258], ["O", "8g", 0, 0.5, 0.0756], ["Cl", "4e", 0, 0, 0.2969]], "relaxed_in": "r²SCAN+U (U = 3 eV on Cu)", "starting_structure": "a calculated one from the Open Quantum Materials Database"}, "values": {"plasma_frequency_eV": 1.53, "rms_fermi_velocity_1e5_m_per_s": 1.24, "resistivity_times_mean_free_path_1e-16_ohm_m2": 66.9, "lowest_plasma_frequency_eV": 0.07, "highest_plasma_frequency_eV": 1.87, "resistivity_times_mean_free_path_along_best_axis_1e-16_ohm_m2": 44.9, "resistivity_times_mean_free_path_along_worst_axis_1e-16_ohm_m2": null}, "ground_state": {"method": "r²SCAN+U", "program": "dft", "energy_above_hull_meV_per_atom": 44, "magnetic_order": "antiferromagnetic"}, "notes_on_the_results": {"notes": ["The plasma frequency is 1.87 eV in the ab plane and 0.07 along c, with a root mean square of 1.53. On their own k-mesh, these sums have 0.87 states per eV and atom at the Fermi level.", "The resistivity times λ is 44.9 × 10⁻¹⁶ Ω m² in the ab plane and 4100 along c, with a harmonic mean of 66.9. A product of over 999 isn't given as a value, since it is only rough, and the k-mesh's noise can make it far too low.", "These figures aren't quite converged: between the two densest k-meshes that were used, the lowest, the middle and the highest plasma frequency differ by 0.05, 0.01 and 0.09 eV, and their root mean square by 4%.", "A plasma frequency under 0.2 eV may be mostly the k-mesh's noise.", "The remaining notes are on the crystal's structure and ground state.", "Its Eu has a moment of about 6 μB, which marks it as trivalent, or nearly so. The real trivalent ion has no moment in its ground state, since its orbital moment, which is left out here, cancels its spin. r²SCAN+U also puts its one empty majority-spin 4f level at or just above the Fermi level, which closes any real gap or makes it far too narrow.", "The crystal comes out as a metal with its U, which suits insulators: a U favours moments, and an order of charges or orbitals that would open a gap can be missed."]}, "run_times": {"this_property": ["r²SCAN+U single point with band energies, 44 runs (22 atoms, 400 k-points, spin-polarised): from 63 s (bands at 64 k-points) to 4.9 min (bands at 320 k-points) on 16 vCPUs (Intel Xeon), summing to 1.8 h.", "BoltzTraP2, band interpolation and Boltzmann transport, 4 runs (22 atoms, 10 bands): from 3 s (64 irreducible k-points) to 10 s (1,530 irreducible k-points) on 4 vCPUs, summing to 20 s.", "BoltzTraP2, band interpolation and Boltzmann transport, 2 runs (22 atoms, 10 bands): 44 s (4,361 irreducible k-points) and 6.4 min (11,102 irreducible k-points) on 32 vCPUs (AMD EPYC).", "Together these used 33 vCPU-hours."]}}